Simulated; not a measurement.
{"formula": "Ti6GaC4", "space_group": "Cmcm", "property": "electric field gradients and quadrupole couplings", "method": {"name": "r²SCAN", "program": "dft", "known_error": "In our tests on 74 crystals, 83 quadrupole couplings of various elements lay typically 10% from the measured ones, and within 25% four times in five, though small ones can be far off."}, "notes": ["The gradients are for atoms at rest. Vzz is the tensor's principal value of largest size. A coupling is the size of eQVzz/h, for the isotope's tabulated quadrupole moment Q (Stone, IAEA, INDC(NDS)-0833, 2021). A site's number counts its element's sites in the structure's order."], "caution": "Some of these results are doubtful; see the notes after them.", "values": {"sites": {"Ti1": {"Vzz_1e21_V_per_m2": -2.22, "asymmetry": 0.52, "isotope": "49Ti", "quadrupole_coupling_size_MHz": 13.2, "highest_NQR_line_MHz": 2.76}, "Ti2": {"Vzz_1e21_V_per_m2": 4.9, "asymmetry": 0.94, "isotope": "49Ti", "quadrupole_coupling_size_MHz": 29.3, "highest_NQR_line_MHz": 5.69}, "Ti3": {"Vzz_1e21_V_per_m2": 3.0, "asymmetry": 0.12, "isotope": "49Ti", "quadrupole_coupling_size_MHz": 17.9, "highest_NQR_line_MHz": 3.83}, "Ti4": {"Vzz_1e21_V_per_m2": 2.12, "asymmetry": 0.57, "isotope": "49Ti", "quadrupole_coupling_size_MHz": 12.6, "highest_NQR_line_MHz": 2.62}, "Ga": {"Vzz_1e21_V_per_m2": 4.42, "asymmetry": 0.03, "Vzz_axis": "along a", "isotope": "69Ga", "quadrupole_coupling_size_MHz": 18.3, "highest_NQR_line_MHz": 9.14}, "C1": {"Vzz_1e21_V_per_m2": -0.27, "asymmetry": 0.53}, "C2": {"Vzz_1e21_V_per_m2": -0.97, "asymmetry": 0.34}}}, "structure": {"cell": {"a": 3.119, "b": 10.347, "c": 16.3}, "sites": [["Ti", "4a", 0, 0, 0], ["Ti", "4c", 0, 0.1413, 0.25], ["Ti", "8f", 0, 0.274, 0.5774], ["Ti", "8f", 0, 0.465, 0.1479], ["Ga", "4c", 0, 0.8398, 0.25], ["C", "8f", 0, 0.091, 0.1217], ["C", "8f", 0, 0.3613, 0.0402]], "relaxed_in": "r²SCAN", "starting_structure": "a calculated one from the Alexandria database"}, "ground_state": {"method": "r²SCAN", "program": "dft", "energy_above_hull_meV_per_atom": 16, "magnetic_order": "none"}, "notes_on_the_results": {"notes": ["By Löwdin's projections, Ga's p orbital along the axis of Vzz holds 0.82 electrons, and the two across it 0.97 each on average. These counts move charge from anions to cations, so they compare only between sites with like neighbours, and to about 0.03 electron. In our tests an imbalance of under 0.2 electron followed the gradient poorly.", "At Ti1, Ti2, Ti3, Ti4, C1 and C2, a coarser mesh of k-points may change the gradient by up to a quarter, or by 0.04 × 10²¹ V/m² where it is small.", "Where the asymmetry is near 1, Vzz's sign and axis say little."]}, "run_times": {"this_property": ["r²SCAN single point with electric field gradients, 2 runs (22 atoms): 17 s (441 k-points) and 31 s (720 k-points) on 16 vCPUs (AMD EPYC).", "r²SCAN single point (22 atoms, 441 k-points): 15 s on 16 vCPUs (AMD EPYC).", "Together these used 17 vCPU-minutes."]}}